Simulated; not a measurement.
{"formula": "C26H28CoN6O8", "space_group": "P-1", "property": "relaxed structure and formation energy", "method": {"name": "r²SCAN+rVV10", "program": "dft", "known_error": "On molecular and organic crystals with hydrogen in our tests, none with a Hubbard U, it put 14 formation energies 0.1 eV per atom below their measured enthalpies, and made volumes 5% too small, on average. Its competing phases and elements may have used any of our builds. Put on one zero, their energies agreed within 0.13 meV per atom in nine of ten, but about one magnetic run in fifty ended in another state."}, "notes": ["The hull is built from a list of measured and predicted phases of these elements, in the same method. Most of those were relaxed by a learned potential and then loosely by DFT, which in a few left the potential's cell as it was.", "In our tests the cohesive energies of 22 transition metals missed by 0.4 eV per atom on average, and a compound carries its elements' errors in proportion.", "The formation energy leaves out zero-point energy, which matters with so much hydrogen, and in our tests those of compounds rich in N–H bonds lay 0.06 to 0.19 eV per atom below their measured enthalpies.", "The cohesive energy is relative to free atoms, and not to free molecules.", "An organic compound can lie far above the hull and still keep, since its bonds change only over high barriers.", "The groups are judged by their atoms' distances, and leave out bonds to metals.", "A label such as N1 counts that element's sites, in the structure's order.", "The formation energy is relative to N₂ molecules, H₂ molecules, ferromagnetic fcc Co (lower in r²SCAN+rVV10 than its usual form), graphite and O₂ molecules.", "Our list of phases has no other structure of this formula, so none was compared.", "Without a U, the gap in r²SCAN+rVV10 of a compound with moments on an open d shell can be several times too narrow.", "r²SCAN+rVV10 can choose the wrong magnetic order, or give one to a crystal that really has none."], "caution": "Some of these results are doubtful; see the notes after them.", "structure": {"cell": {"a": 7.019, "b": 7.554, "c": 12.977, "alpha": 83.83, "beta": 76.97, "gamma": 73.21}, "sites": [["N", "2i", 0.0799, 0.7226, 0.6117], ["N", "2i", 0.1136, 0.7168, 0.9611], ["N", "2i", 0.3818, 0.2791, 0.0795], ["H", "2i", 0.0906, 0.7826, 0.8046], ["H", "2i", 0.1292, 0.4026, 0.3208], ["H", "2i", 0.1073, 0.2899, 0.575], ["H", "2i", 0.1505, 0.6256, 0.1129], ["H", "2i", 0.1771, 0.5895, 0.2839], ["H", "2i", 0.1906, 0.919, 0.1457], ["H", "2i", 0.1835, 0.9514, 0.3726], ["H", "2i", 0.2755, 0.0865, 0.083], ["H", "2i", 0.3125, 0.4786, 0.7406], ["H", "2i", 0.3638, 0.3338, 0.1508], ["H", "2i", 0.3897, 0.3482, 0.4345], ["H", "2i", 0.4562, 0.2379, 0.8714], ["H", "2i", 0.4692, 1.0091, 0.234], ["H", "2i", 0.526, 0.2002, 0.0533], ["Co", "1a", 0, 0, 0], ["C", "2i", 0.1305, 0.1206, 0.7691], ["C", "2i", 0.1556, 0.6756, 0.859], ["C", "2i", 0.1876, 0.5872, 0.0313], ["C", "2i", 0.2161, 0.7561, 0.5523], ["C", "2i", 0.2627, 0.2381, 0.5859], ["C", "2i", 0.2788, 0.5053, 0.824], ["C", "2i", 0.302, 0.1411, 0.6802], ["C", "2i", 0.3116, 0.4115, 0.003], ["C", "2i", 0.3383, 0.8997, 0.3838], ["C", "2i", 0.3591, 0.3721, 0.8961], ["C", "2i", 0.3804, 0.7957, 0.4761], ["C", "2i", 0.4202, 0.2713, 0.5074], ["C", "2i", 0.5023, 0.0694, 0.6935], ["O", "2i", 0.0471, 0.8363, 0.2494], ["O", "2i", 0.1754, 0.0636, 0.8578], ["O", "2i", 0.2407, 0.4571, 0.2915], ["O", "2i", 0.2431, 0.97, 0.0745]], "relaxed_in": "r²SCAN+rVV10", "before_relaxation": {"source": "a measured one from the Crystallography Open Database", "space_group": "P-1", "cell": {"a": 7.236, "b": 7.737, "c": 13.204, "alpha": 82.31, "beta": 76.27, "gamma": 72.37}, "sites": [["N", "2i", 0.0885, 0.7328, 0.6061], ["N", "2i", 0.1228, 0.7187, 0.962], ["N", "2i", 0.3739, 0.2794, 0.0805], ["H", "2i", 0.112, 0.775, 0.8123], ["H", "2i", 0.14, 0.41, 0.325], ["H", "2i", 0.144, 0.278, 0.5788], ["H", "2i", 0.162, 0.618, 0.0999], ["H", "2i", 0.177, 0.556, 0.292], ["H", "2i", 0.188, 0.926, 0.138], ["H", "2i", 0.217, 0.939, 0.3674], ["H", "2i", 0.263, 0.061, 0.0836], ["H", "2i", 0.3, 0.488, 0.7578], ["H", "2i", 0.36, 0.312, 0.143], ["H", "2i", 0.403, 0.322, 0.4502], ["H", "2i", 0.433, 0.257, 0.8822], ["H", "2i", 0.482, 0.991, 0.2397], ["H", "2i", 0.492, 0.215, 0.0577], ["Co", "1a", 0, 0, 0], ["C", "2i", 0.1328, 0.1222, 0.7711], ["C", "2i", 0.1632, 0.6772, 0.862], ["C", "2i", 0.1934, 0.5872, 0.0306], ["C", "2i", 0.219, 0.7628, 0.5473], ["C", "2i", 0.2716, 0.2323, 0.5888], ["C", "2i", 0.2763, 0.5102, 0.8296], ["C", "2i", 0.3039, 0.1424, 0.6837], ["C", "2i", 0.308, 0.4146, 0.0042], ["C", "2i", 0.3469, 0.8955, 0.3773], ["C", "2i", 0.3508, 0.3771, 0.9006], ["C", "2i", 0.3824, 0.7999, 0.4703], ["C", "2i", 0.427, 0.2622, 0.5123], ["C", "2i", 0.4965, 0.0757, 0.6985], ["O", "2i", 0.037, 0.8351, 0.2489], ["O", "2i", 0.1745, 0.0646, 0.8593], ["O", "2i", 0.2312, 0.4505, 0.295], ["O", "2i", 0.2375, 0.9694, 0.0752]]}}, "values": {"formation_energy_eV_per_atom": -0.298, "energy_above_hull_meV_per_atom": 176, "cohesive_energy_eV_per_atom": 4.97, "band_gap_eV": 1.55, "gap_is_direct": false, "least_direct_gap_eV": 1.56, "density_g_per_cm3": 1.58, "volume_Å3_per_atom": 9.29, "magnetic_order": "ferromagnetic", "kind_of_order_is_decided_in_this_method": false, "net_moment_μB_per_formula_unit": 3.0, "covalent_groups_of_non_metals_per_formula_unit": {"C8H4NO2": 2, "C5H6N2": 2, "H2O": 4}, "dimensions_of_bonding": 0, "is_polar": false, "nearest_neighbours_Å": {"H–O": 0.97, "N–H": 1.02, "H–C": 1.08, "N–C": 1.16, "C–O": 1.26, "C–C": 1.38, "Co–O": 2.07}, "neighbours": {"N1": "1 C at 1.16 Å", "N2": "2 C at 1.34 Å (119° apart) and 1 Co at 2.13 Å", "N3": "2 H at 1.02 Å (113° apart) and 1 C at 1.40 Å", "H1, H3, H4, H7, H9, H11, H12 and H13": "1 C at 1.08 to 1.09 Å", "H2 and H8": "1 O at 0.97 to 0.99 Å, facing 1 N at 1.81 to 1.96 Å (O–H···N 168 to 175°)", "H5": "1 O at 0.97 Å, facing 1 O at 1.88 Å (O–H···O 171°)", "H6": "1 O at 1.00 Å, facing 1 O at 1.67 Å (O–H···O 164°)", "H10": "1 N at 1.02 Å, facing 1 O at 2.03 Å (N–H···O 163°)", "H14": "1 N at 1.02 Å, facing 1 O at 2.25 Å (N–H···O 149°)", "Co": "4 O (2 at 2.07 and 2 at 2.09 Å) and 2 N at 2.13 Å [CoO₄N₂ octahedron]", "C1": "2 O at 1.26 and 1.27 Å (125° apart) and 1 C at 1.50 Å", "C2 and C3": "1 H at 1.08 Å, 1 N at 1.34 Å and 1 C at 1.38 to 1.40 Å (N–C–C 122 to 123°)", "C4": "1 N at 1.16 Å and 1 C at 1.42 Å (N–C–C 178°)", "C5, C6, C9, C10, C12 and C13": "1 H at 1.08 to 1.09 Å and 2 C at 1.38 to 1.40 Å (C–C–C 119 to 121°)", "C7 and C11": "3 C at 1.40 to 1.50 Å", "C8": "2 C at 1.39 and 1.40 Å and 1 N at 1.40 Å", "O1": "1 C at 1.27 Å", "O2": "1 C at 1.26 Å and 1 Co at 2.07 Å (C–O–Co 131°)", "O3": "2 H at 0.97 Å (105° apart)", "O4": "2 H at 0.99 and 1.00 Å (109° apart) and 1 Co at 2.09 Å"}, "lowest_mixture_of_other_formulas": [{"formula": "C", "share_of_atoms": 0.355}, {"formula": "NH3·H2O", "space_group": "Pbca", "share_of_atoms": 0.304, "formation_energy_eV_per_atom": -0.675}, {"formula": "(NH4)2CO3·H2O", "space_group": "Pnma", "share_of_atoms": 0.246, "formation_energy_eV_per_atom": -0.855, "structure_is_from": "OQMD"}, {"formula": "NH4CH2O2N", "space_group": "Ibam", "share_of_atoms": 0.08, "formation_energy_eV_per_atom": -0.731, "structure_is_from": "the Materials Project"}, {"formula": "Co", "share_of_atoms": 0.015}], "energy_above_that_mixture_meV_per_atom": 176}, "measured": ["Measured at an unlisted temperature: a = 7.236 Å, b = 7.737 Å, c = 13.204 Å, α = 82.31°, β = 76.27° and γ = 72.37° (He and Zhu, Acta Crystallographica E, 2003; COD 2202834). The relaxed volume is 6.1% smaller. In the measured cell, the relaxed fractional coordinates put every atom but H within 0.13 Å of its measured place, and every H within 0.29 Å. A measured place of H is often rough, above all where it was found with X-rays, which hardly see H and put it too near the atom that it is bonded to. One C atom's nearest N in the measured crystal lies at 1.13 Å, and in the relaxed one those two lie 1.16 Å apart. Either the calculation or the measurement may be at fault, since published coordinates are often much less sure than the cell."], "notes_on_the_results": {"notes": ["DFT reaches this structure both by itself and after a learned potential has taken the relaxation's first steps. No distortion of lower symmetry was looked for, except any that an order of spins or orbitals brings, so the crystal may be unstable against one.", "Its volume ends 6% smaller than in the measured structure from which it began. The calculation leaves out thermal and zero-point expansion.", "The strongest bonds, judged by their lengths, form separate CoC₂₆O₆N₆H₂₄ and H₂O groups, and the shortest contact between those is N–H at 1.81 Å. That joins two of one kind of part, and not parts of different kinds. Between atoms other than H it is N–O at 2.79 Å.", "The magnetic order is undecided, since the lowest states are too close to rank with confidence. The spins lie 7.0 Å or more apart and hardly couple, so they would be paramagnetic at all but the lowest temperatures.", "The band gap is indirect, from the zone-boundary point k = (0, 0, 0.5) to the zone-boundary point k = (0.5, 0, 0.5). Both edges of the gap belong to the minority spin. The least direct gap within one spin lies at the zone-boundary point k = (0.5, 0, 0.5). Here k is in the reciprocal axes of the conventional cell."]}, "run_times": {"relaxation_and_ground_state": ["The learned potential PET-OMat, first guess at the structure, which DFT may not use (69 atoms): 26 s on 4 vCPUs (Intel Xeon).", "r²SCAN+rVV10 single point, 19 runs: from 10 s (69 atoms, 16 k-points, spin-polarised, light settings) to 2.8 min (69 atoms, 80 k-points, spin-polarised) on 16 vCPUs, summing to 13 min.", "r²SCAN+rVV10 relaxation, 9 runs (spin-polarised): from 39 s (69 atoms, 18 k-points, 2 steps) to 3.8 min (69 atoms, 18 k-points, 15 steps) on 16 vCPUs, summing to 15 min.", "r²SCAN+rVV10 single point with band energies, 2 runs (69 atoms, 80 k-points, spin-polarised): 56 s (bands at 30 k-points) and 2.0 min (bands at 54 k-points) on 16 vCPUs.", "Together these used 8.1 vCPU-hours."]}}